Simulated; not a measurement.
{"formula": "C2H12FN6O3P", "space_group": "Cm", "property": "relaxed structure and formation energy", "method": {"name": "r²SCAN+rVV10", "program": "dft", "known_error": "On molecular and organic crystals with hydrogen in our tests, none with a Hubbard U, it put 14 formation energies 0.1 eV per atom below their measured enthalpies, and made volumes 5% too small, on average. Its competing phases and elements may have used any of our builds. Put on one zero, their energies agreed within 0.13 meV per atom in nine of ten, but about one magnetic run in fifty ended in another state."}, "notes": ["A learned potential took the relaxation's first steps, and DFT finished it. No distortion of lower symmetry was looked for, except any that an order of spins or orbitals brings, so the crystal may be unstable against one.", "The hull is built from a list of measured and predicted phases of these elements, in the same method. Most of those were relaxed by a learned potential and then loosely by DFT, which in a few left the potential's cell as it was.", "The formation energy leaves out zero-point energy, which matters with so much hydrogen, and in our tests those of compounds rich in N–H bonds lay 0.06 to 0.19 eV per atom below their measured enthalpies.", "The cohesive energy is relative to free atoms, and not to free molecules.", "The groups are judged by their atoms' distances, and leave out bonds to metals.", "A label such as C1 counts that element's sites, in the structure's order.", "The formation energy is relative to graphite, H₂ molecules, black P (measured enthalpies usually start from red P or else from white P, which lies higher), O₂ molecules, N₂ molecules and F₂ molecules.", "Our list of phases has no other structure of this formula, so none was compared.", "In a crystal of molecules, the gap in r²SCAN+rVV10 was typically 35 to 45% narrower than by G₀W₀ in our tests."], "values": {"formation_energy_eV_per_atom": -0.799, "energy_above_hull_meV_per_atom": 12, "cohesive_energy_eV_per_atom": 4.21, "band_gap_eV": 5.38, "gap_is_direct": false, "least_direct_gap_eV": 5.47, "density_g_per_cm3": 1.53, "volume_Å3_per_atom": 9.44, "magnetic_order": "none", "covalent_groups_of_non_metals_per_formula_unit": {"CH6N3": 2, "PO3F": 1}, "dimensions_of_bonding": 0, "is_polar": true, "nearest_neighbours_Å": {"H–N": 1.01, "C–N": 1.33, "P–O": 1.52, "P–F": 1.59}, "neighbours": {"C1, C2 and C3": "3 N at 1.33 Å", "H1, H2, H3, H4, H7, H8, H9, H10, H11 and H12": "1 N at 1.02 Å, facing 1 O at 1.83 to 1.96 Å (N–H···O 160 to 175°)", "H5 and H6": "1 N at 1.01 Å, facing 1 O at 2.03 to 2.20 Å (N–H···O 142 to 144°)", "P1 and P2": "3 O at 1.52 Å and 1 F at 1.59 Å", "O1, O2, O3 and O4": "1 P at 1.52 Å", "N1, N2, N3, N4, N5, N6 and N7": "2 H at 1.01 to 1.02 Å (117 to 121° apart) and 1 C at 1.33 Å", "F1 and F2": "1 P at 1.59 Å"}, "lowest_mixture_of_other_formulas": [{"formula": "(NH4)4P2O7", "space_group": "C2/c", "share_of_atoms": 0.387, "formation_energy_eV_per_atom": -1.087, "structure_is_from": "the Materials Project"}, {"formula": "NH4F", "space_group": "P-43m", "share_of_atoms": 0.24, "formation_energy_eV_per_atom": -0.962, "structure_is_from": "our own calculations"}, {"formula": "NH4PO2N2H4", "space_group": "P2_1/c", "share_of_atoms": 0.187, "formation_energy_eV_per_atom": -0.828, "structure_is_from": "the Materials Project"}, {"formula": "N2", "space_group": "P4_2/mnm", "share_of_atoms": 0.107, "formation_energy_eV_per_atom": -0.047, "structure_is_from": "the Materials Project"}, {"formula": "C", "share_of_atoms": 0.08}], "energy_above_that_mixture_meV_per_atom": 12}, "structure": {"cell": {"a": 13.082, "b": 7.289, "c": 11.357, "beta": 119.36}, "sites": [["C", "2a", 0, 0, 0], ["C", "2a", 0.4728, 0, 0.2889], ["C", "4b", 0.4756, 0.2504, 0.64], ["H", "4b", 0.0089, 0.3422, 0.8257], ["H", "4b", 0.0131, 0.2804, 0.013], ["H", "4b", 0.1004, 0.3422, 0.2858], ["H", "4b", 0.1162, 0.1954, 0.62], ["H", "4b", 0.1345, 0.1651, 0.1344], ["H", "4b", 0.13, 0.2694, 0.8122], ["H", "4b", 0.3104, 0.2673, 0.4812], ["H", "4b", 0.3206, 0.2244, 0.6403], ["H", "4b", 0.3337, 0.1203, 0.294], ["H", "4b", 0.3502, 0.3798, 0.8525], ["H", "4b", 0.4839, 0.2796, 0.2844], ["H", "4b", 0.4819, 0.3448, 0.4746], ["P", "2a", 0.3167, 0, 0.8423], ["P", "2a", 0.7893, 0, 0.2591], ["O", "2a", 0.45, 0, 0.9165], ["O", "2a", 0.9208, 0, 0.3128], ["O", "4b", 0.2458, 0.325, 0.2924], ["O", "4b", 0.2647, 0.1755, 0.7636], ["N", "2a", 0.3714, 0, 0.2898], ["N", "2a", 0.8926, 0, 0.8938], ["N", "4b", 0.0239, 0.3422, 0.2889], ["N", "4b", 0.0277, 0.2154, 0.5667], ["N", "4b", 0.0421, 0.2779, 0.7724], ["N", "4b", 0.0534, 0.1584, 0.053], ["N", "4b", 0.3593, 0.2432, 0.5822], ["F", "2a", 0.2809, 0, 0.957], ["F", "2a", 0.7314, 0, 0.0994]], "relaxed_in": "r²SCAN+rVV10", "before_relaxation": {"source": "a calculated one from the Materials Project", "space_group": "Cm", "cell": {"a": 13.348, "b": 7.355, "c": 11.868, "beta": 119.79}, "sites": [["C", "2a", 0, 0, 0], ["C", "2a", 0.4755, 0, 0.2911], ["C", "4b", 0.4795, 0.2465, 0.6414], ["H", "4b", 0.012, 0.3339, 0.8229], ["H", "4b", 0.0133, 0.2794, 0.0099], ["H", "4b", 0.1016, 0.3409, 0.2879], ["H", "4b", 0.1196, 0.2011, 0.6257], ["H", "4b", 0.1324, 0.1667, 0.1313], ["H", "4b", 0.1317, 0.263, 0.8099], ["H", "4b", 0.3163, 0.2551, 0.4859], ["H", "4b", 0.3259, 0.2163, 0.6392], ["H", "4b", 0.3364, 0.1194, 0.2944], ["H", "4b", 0.3528, 0.3804, 0.8534], ["H", "4b", 0.4872, 0.2795, 0.2878], ["H", "4b", 0.4866, 0.3335, 0.4812], ["P", "2a", 0.3204, 0, 0.836], ["P", "2a", 0.7935, 0, 0.2677], ["O", "2a", 0.4525, 0, 0.9125], ["O", "2a", 0.9246, 0, 0.324], ["O", "4b", 0.2481, 0.3245, 0.296], ["O", "4b", 0.2692, 0.1753, 0.7594], ["N", "2a", 0.3761, 0, 0.2935], ["N", "2a", 0.8941, 0, 0.8961], ["N", "4b", 0.0259, 0.3426, 0.2908], ["N", "4b", 0.0317, 0.2217, 0.5721], ["N", "4b", 0.0446, 0.2728, 0.7706], ["N", "4b", 0.0524, 0.1584, 0.0519], ["N", "4b", 0.3646, 0.233, 0.5838], ["F", "2a", 0.2811, 0, 0.945], ["F", "2a", 0.7384, 0, 0.1114]]}}, "notes_on_the_results": {"notes": ["The strongest bonds, judged by their lengths, form separate CH₆N₃ and PO₃F groups, and the shortest contact between those is H–O at 1.83 Å. Between atoms other than H it is O–N at 2.81 Å.", "The NH₄F in the mixture lies 11 meV per atom below a measured form, which is in space group P6_3mc (COD 2107259).", "The relaxed crystal is itself among the listed phases, one from the Materials Project, and the Materials Project or the COD lists a sample in its space group.", "No moments survive from a start with parallel spins.", "The band gap is indirect, from the zone-boundary point k = (1, 0, −0.5) to Γ. The least direct gap lies at the zone-boundary point k = (1, 0, −0.5). Here k is in the reciprocal axes of the conventional cell."]}, "run_times": {"relaxation_and_ground_state": ["The learned potential PET-MAD, first guess at the structure, which DFT may not use (50 atoms): 26 s on 4 vCPUs (AMD EPYC).", "r²SCAN+rVV10 single point (50 atoms, 24 k-points, spin-polarised): 15 s on 16 vCPUs (AMD EPYC).", "r²SCAN+rVV10 relaxation, 2 runs (50 atoms): 23 s (75 k-points, 2 steps) and 27 s (24 k-points, 9 steps) on 16 vCPUs (AMD EPYC).", "r²SCAN+rVV10 single point with band energies, 2 runs (50 atoms, 24 k-points): 16 s (bands at 32 k-points) and 27 s (bands at 66 k-points) on 16 vCPUs (AMD EPYC).", "Together these used 31 vCPU-minutes."]}}